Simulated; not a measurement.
{"film": "amorphous In–Al–Zn oxide (In:Al:Zn = 3:1:2)", "defect": "one added H", "series": "Added H atoms in amorphous In–Al–Zn oxide (In:Al:Zn = 3:1:2), from site to site", "method": "Plane-wave PAW DFT in our DFT code, at the one k-point (¼, ¼, ¼) and at the film's own fixed lattice. r²SCAN found the structures, with the middle of a smooth cutoff at 330 eV in the searches and then at 540 eV. HSE06, DD-PBE0 and HISS are single points at those structures, at 510 eV. DD-PBE0 has 1/ε∞ = 0.274 of exact exchange, by the film's calculated ε∞, and HISS is a double range-separated hybrid. An even number of electrons was relaxed without spin, and then tested for a lower magnetic state in r²SCAN, but in the hybrids only at saddles with a narrow gap. \"HSE06, relaxed\" is no single point, but has each structure converged again in HSE06. At each charge DFT relaxed starting structures about the site, and for a full shell that stayed there a learned potential proposed more. The lowest form at the site was taken, which needn't be the lowest in the cell. Where hops were searched, it then settled, step by step, into any lower minimum that it reaches with its electrons kept, either over less than 0.2 eV or, if that minimum is no hop away, by a way no higher than its lowest hop. Values are for the settled form unless they say otherwise. H was searched throughout one sphere, of radius 3.5 Å about an O, so its forms lie at different places. At +1 it's a hydroxyl. At −1 it was searched as H⁻ on metal, and separately as a hydroxyl beside two electrons that metals trap within 4.2 Å of the H, and a level takes the lower of those in each method unless it says otherwise. That second search mostly began by drawing two metals together as the O between them made way, or by making room for a lone pair on any Sn, Sb or Ge. It had no learned potential, hops or settling, so how fast its form arises is unknown, and charge 0 wasn't started from it. A formation energy has the Fermi level at the conduction edge, counts O from ½O₂ and H from ½H₂ at rest, and has Kumagai and Oba's correction for a charge's images. A level (q/q′) is the Fermi level at which those charges tie. Levels are counted from the same method's conduction edge in the perfect cell, with its atoms at rest, so a negative one is in the gap and a positive one in the band. That edge is at Γ, from a 2×2×2 mesh. Electrons that spread over more than a quarter of the atoms are the band's, and give no value. Atoms' shares and charges, lengths and harmonic wavenumbers are r²SCAN's. A free energy adds the ideal gas and three modes for each atom that comes or goes, and no other change in the film's vibrations or edges. To see whether the glass itself had relaxed, each full shell's form was undone, with any missing O put back in the best of up to 25 holes. A form one hop away wasn't, and may include such a gain. It's the end of one of the lowest few hops, and others may end lower. A metal counts as bonded to O and to H within 2.65 and 2.45 Å for In, 2.35 and 2.2 Å for Al and 2.5 and 2.25 Å for Zn. A bond to O is broken or made if it passes that by 0.15 Å on both sides. Coordinates are in Å from the O, the vacant site, the H or the middle of two H.", "film's_making": "The film is modelled by 6 cubic and periodic cells of 154 atoms, with no surface and no hydrogen of their own. They're fully oxidised (In at +3, Al at +3, Zn at +2), so no cation dopes them, and they have no carriers. A learned potential cooled each from a melt, at 30 K/ps from 1,900 to 700 K, at no pressure. Its cations began mixed at random, and cells so small can't show whether they would separate. r²SCAN relaxed the cells to zero pressure, though a cube keeps a shear stress, mostly of 1 to 2 GPa, and aged them: it put a vacancy (neutral, and +2) or a proton at each O, or a hydride beside each metal atom, relaxed, undid that and relaxed again, and kept forms that were over 0.04 eV lower with no O–O or metal–metal bond. A wider search can still find lower ones. A sputtered or ALD film isn't made so, and its structure may differ.", "known_errors": "A random sample of defects was repeated, across some tens of amorphous oxides of In or Sn with various other cations. At the same structures, 34 r²SCAN levels differed in VASP by 0.03 eV, and 70 formation energies by 0.05 (root mean squares; 2 and 4% of the gap). From each method's conduction edge, 136 levels lay on average 0.53 eV higher in r²SCAN than in the RPA with G₀W₀'s edge, and 0.38 higher in HSE06 (20 and 14% of G₀W₀'s gap). DD-PBE0's and HISS's differed from the RPA's by 2 and 4% of it (root mean squares), though their gaps are 19 and 23% wider. None of those was a one-electron level, or that of a hydroxyl's own search. At 16 sites in ten oxides with other cations than In, Ga and Zn, about 50% more starts were added to r²SCAN's search for a hydroxyl at −1. Fourteen kept their energy within 0.05 eV. One came out 0.09 eV higher, and one 0.74 lower, which lowers its level by about a third of r²SCAN's gap. The following tests are of the same methods in amorphous In–Ga–Zn oxides. At 34 sites r²SCAN's search was repeated with twice the effort and another seed. Of their 60 forms, 49 kept their energy within 0.05 eV. Seven came out lower, by up to 0.4 eV (about 30% of r²SCAN's gap), and four higher, by up to 0.75. Forms in five compositions were relaxed again in cells eight times as large, in r²SCAN at the lower cutoff and with no new search. Some bare vacancies then gave their electrons to the band, and fell by 0.4 to 1.5 eV (30% of r²SCAN's gap or more), so the small cell can hold forms that a film wouldn't. They were all three neutral ones whose filled level lay within 0.3 eV of the conduction edge, three of 13 from there to 0.7, and seven of nine at +1 within 0.6, but none of 13 deeper forms. With electrons kept at the defect, 39 levels moved by 0.05 eV (root mean square; 4% of that gap), and 81 formation energies by 0.06, but 20 others, in which more than five atoms move over 0.5 Å, by 0.18 (15%). Those tests were made before the hydroxyl was searched at −1. With about twice the starts its energy stayed within 0.05 eV at 17 of 24 sites, fell at six, by up to 0.3 eV (about 25% of r²SCAN's gap), and rose at one, by 0.4. A site then also starts from the whole cell's other minima, which lowered about one in eight, by a median of 0.3 eV and up to 1.2. Others may be missed by as much. In cells eight times as large, 20 forms with two electrons trapped beside one H were relaxed again too. Five of the nine whose filled level lay over r²SCAN's conduction edge or within 0.3 eV of it gave them to the band, but none of 11 deeper ones. With their electrons kept, their levels moved by 0.05 eV (root mean square; 3% of r²SCAN's gap). With the hydroxyl, 13 r²SCAN levels differed in VASP by 0.02 eV (2% of the gap), and 11 lay on average 0.57 eV over the RPA's, HSE06's 0.36 over, DD-PBE0's 0.04 under and HISS's 0.06 over (19, 12, 1 and 2% of G₀W₀'s gap). The correction for images puts its whole charge at the H, which by a model of two point charges lowers its level by about 0.02 eV.", "lab_check": "Nothing that this method gives for defects in this film has been checked against measurements. Against six measured amorphous oxides with Sn or Mg, HSE06's gaps were on average 31% too narrow, and HISS's and DD-PBE0's 12 and 15% off (root mean squares). What follows is of the same method in oxides of In, Ga and Zn alone. We found no measured thermodynamic level or formation energy of this defect in an amorphous film, so those and their trends with composition are unchecked. r²SCAN and HSE06 make H a shallow donor in crystalline ZnO, In₂O₃ and β-Ga₂O₃, as H or muonium is observed to be, while DD-PBE0 and HISS put its (+1/−1) level 0.3 eV under β-Ga₂O₃'s conduction edge. In dense amorphous InGaZnO₄ each method makes the lowest H⁺ stabler than the lowest H⁻ up to the conduction edge, in all eight cells, and in HSE06 no neutral atom was stable at any of 58 sites, as measured carriers and muons imply. A hydroxyl beside two trapped electrons, which was searched after that check, is stabler than the cell's lowest H⁺ at the edge in one of them in DD-PBE0 and HISS, and in none in r²SCAN or HSE06. With no bar set, H⁻'s filled level there (at the 50 or so sites where it stood out from the valence band) was on average 27% shallower in HSE06 than a measured state that grows with H but may be OH's, and 3 to 6% deeper in HISS and DD-PBE0. Five of hydrogen's harmonic wavenumbers in crystalline ZnO and In₂O₃ were 5.3% from measured ones in r²SCAN (root mean square, with the stretches' anharmonicity taken out), which just misses our bar of 5%. HSE06's gap of amorphous InGaZnO₄ is 21% under measured ones, and DD-PBE0's and HISS's are 8 to 9% over.", "cell": {"atoms": "In33 Al11 Zn22 O88", "side_Å": 12.61, "film's_density_g/cm³": 5.88}, "site": "cell 5, site 128, an O that was chosen at random, apart from its cell's others", "cell's_gap_eV": {"r²SCAN": 1.46, "HSE06": 2.54, "DD-PBE0": 3.46, "HISS": 3.43, "HSE06, relaxed": 2.64}, "calculated_static_permittivity_in_the_correction": 13.8, "charges": [{"charge": "+1", "starting_structures": "59, of which 15 went to another place or bonding", "hydrogen_is": "a hydroxyl", "hydrogen": [{"nearest_O_Å": 0.969, "next_O_Å": 2.19, "between_those_O_Å": 2.63, "nearest_O's_metals": "In at 2.22 Å (6 O), In at 2.23 Å (6 O), In at 2.59 Å (5 O)", "Bader_charge_e": 0.57}], "from_the_chosen_site_Å": 3.07, "film's_change": {"furthest_move": "O by 0.84 Å", "move_over_0.5_Å": "1 O and 1 Zn", "bonds_broken": "1 In–O and 1 Zn–O", "bonds_made": "1 Zn–O"}, "atoms_within_3.5_Å_xyz": "H 0.00 0.00 0.00; O 0.33 -0.91 -0.03; O 1.58 1.19 0.94; O 0.16 1.65 -1.59; O -2.44 -0.02 0.33; In -1.65 -1.73 -0.65; In 2.46 -0.38 -0.31; Al 0.84 2.40 -0.13; In -0.25 -1.35 2.46; Zn 0.45 -0.04 -3.01; O -1.13 0.46 2.90; O -1.36 -2.59 1.26; O -0.40 3.19 0.83; O 2.30 0.04 -2.43; O -1.16 -1.01 -2.97; Zn -1.63 2.15 -2.11", "H's_wavenumbers_cm⁻¹": [3692, 985, 581], "formation_energy_eV": {"r²SCAN": -0.78, "HSE06": -0.65, "DD-PBE0": -0.27, "HISS": -0.37, "HSE06, relaxed": -0.58}, "of_which_the_images'_correction_in_r²SCAN_eV": 0.11, "a_lower_form_one_hop_away": {"hop": "the proton moves to another O", "barrier_in_r²SCAN_eV": 0.87, "formation_energy_eV": {"r²SCAN": -0.84, "HSE06": -0.66, "DD-PBE0": -0.27, "HISS": -0.33, "HSE06, relaxed": -0.6}}, "to_add_for_a_free_energy_eV": {"for its H, against 0.05 bar of H₂": {"100 °C": 0.44}}}, {"charge": "0", "searched_without": "any start from the hydroxyl beside trapped electrons, which with one electron may be a form too, and the lowest", "starting_structures": "2, of which 2 gave electrons to the conduction band", "no_form": "r²SCAN found none here, and the hybrids weren't tried."}, {"charge": "−1", "searched_as": "H⁻ on metal", "starting_structures": "45, of which 13 gave electrons to the conduction band", "hydrogen_is": "H on metal", "hydrogen": [{"nearest_O_Å": 2.371, "its_metals": "In at 1.84 Å (5 O), Zn at 2.05 Å (4 O)", "Bader_charge_e": -0.48}], "from_the_chosen_site_Å": 3.18, "film's_change": {"furthest_move": "O by 0.62 Å", "move_over_0.5_Å": "1 O"}, "atoms_within_3.5_Å_xyz": "H 0.00 0.00 0.00; In -0.59 -1.06 -1.38; Zn -1.13 -0.67 1.57; O 0.38 0.61 2.26; In 1.09 2.05 0.96; O -1.63 -2.03 0.18; O -1.91 0.75 -1.73; O 1.88 1.81 -0.96; In 0.06 2.02 -2.01; O 0.67 0.11 -2.79; O -0.77 2.77 -0.08; O 0.98 -2.60 -1.16; O -2.54 0.69 1.61; O 3.03 -0.75 -0.03; In -2.80 1.76 -0.08; O 1.21 -2.22 2.18; In 2.71 0.13 -1.96; Al 1.30 -0.65 3.03", "H's_wavenumbers_cm⁻¹": [1530, 783, 626], "highest_filled_Kohn–Sham_level_with_over_8%_on_H,_where_near_or_over_the_valence_edge_eV": {"r²SCAN": -0.87, "HSE06": -1.7, "DD-PBE0": -2.6, "HISS": -2.46, "HSE06, relaxed": -1.79}, "formation_energy_eV": {"r²SCAN": 1.41, "HSE06": 1.29, "DD-PBE0": 0.89, "HISS": 1.01, "HSE06, relaxed": 1.2}, "of_which_the_images'_correction_in_r²SCAN_eV": 0.12, "a_lower_form_one_hop_away": {"hop": "H moves among the metals", "barrier_in_r²SCAN_eV": 0.75, "formation_energy_eV": {"r²SCAN": 1.03, "HSE06": 0.9, "DD-PBE0": 0.49, "HISS": 0.5, "HSE06, relaxed": 0.84}}, "to_add_for_a_free_energy_eV": {"for its H, against 0.05 bar of H₂": {"100 °C": 0.3, "250 °C": 0.42}}}, {"charge": "−1", "searched_as": "a hydroxyl beside two trapped electrons", "starting_structures": "95, of which 57 gave electrons to the conduction band, 7 went to another place or bonding and 12 trapped their charge elsewhere in the film", "hydrogen_is": "a hydroxyl", "hydrogen": [{"nearest_O_Å": 0.986, "next_O_Å": 1.72, "between_those_O_Å": 2.7, "nearest_O's_metals": "In at 2.13 Å (6 O), In at 2.14 Å (6 O)", "Bader_charge_e": 0.61}], "trapped_electrons": {"of_the_highest_filled_level": "In with 4 O has 32% (and gains 0.85 e)"}, "from_the_chosen_site_Å": 2.95, "film's_change": {"furthest_move": "In by 1.16 Å", "move_over_0.5_Å": "1 In", "bonds_broken": "1 In–O"}, "atoms_within_3.5_Å_xyz": "H 0.00 0.00 0.00; O -0.25 -0.17 -0.94; O 0.45 0.13 1.65; In 1.53 -1.61 1.51; In 0.36 -2.02 -1.79; In -2.29 0.00 -1.55; In -1.89 0.19 2.24; In 1.03 2.13 1.76; O 0.65 -2.88 0.14; O 1.43 2.76 -0.27; O -1.17 2.42 1.68; O -1.99 -1.95 1.70; O -3.21 0.70 0.27; O 3.29 0.60 -0.09; Al 2.63 1.84 -1.19; O -1.57 1.64 -2.63", "H's_wavenumbers_cm⁻¹": [3249, 1071, 785], "trapped_electrons'_Kohn–Sham_level_eV": {"r²SCAN": 0.18, "HSE06": -0.17, "DD-PBE0": -0.91, "HISS": -0.42, "HSE06, relaxed": -0.51}, "formation_energy_eV": {"r²SCAN": 0.46, "HSE06": 0.32, "DD-PBE0": -0.01, "HISS": 0.22, "HSE06, relaxed": 0.21}, "of_which_the_images'_correction_in_r²SCAN_eV": 0.1, "to_add_for_a_free_energy_eV": {"for its H, against 0.05 bar of H₂": {"100 °C": 0.43}}, "relaxed_at_+1,_in_r²SCAN_at_the_lower_cutoff": {"over_the_form_given_at_+1_eV": -0.07, "film's_furthest_atom_from_its_first_place_Å": 0.19}}], "level_(+1/−1)_from_the_conduction_edge_eV": {"r²SCAN": 0.62, "HSE06": 0.49, "DD-PBE0": 0.13, "HISS": 0.29, "HSE06, relaxed": 0.4}, "that_level_with_each_form_at_−1_eV": {"searched as H⁻ on metal": {"r²SCAN": 1.09, "HSE06": 0.97, "DD-PBE0": 0.58, "HISS": 0.69, "HSE06, relaxed": 0.89}, "searched as a hydroxyl beside two trapped electrons": {"r²SCAN": 0.62, "HSE06": 0.49, "DD-PBE0": 0.13, "HISS": 0.29, "HSE06, relaxed": 0.4}}, "that_level_with_the_lower_forms_one_hop_away_eV": {"r²SCAN": 0.65, "HSE06": 0.49, "DD-PBE0": 0.13, "HISS": 0.27, "HSE06, relaxed": 0.41}, "stable_charge_at_the_conduction_edge,_before_any_hop": {"r²SCAN": "+1", "HSE06": "+1", "DD-PBE0": "+1", "HISS": "+1", "HSE06, relaxed": "+1"}, "those_methods_agree_on_it": true, "notes": ["In the second form at −1, in r²SCAN and HSE06, the highest filled level lies over the conduction edge or within 0.3 eV of it, so in a larger cell the band may take its electrons."], "note_on_the_runs": "A run of rough relaxations has up to four, with the time of all and the steps of the longest.", "run_times": ["rough r²SCAN relaxations of a search, in our DFT code, 58 runs (154 to 155 atoms): 99 to 2,252 s each on 4 vCPUs (AMD EPYC, Intel Xeon).", "relaxations with a learned potential, and not DFT, 2 runs (155 atoms): 7 to 8 s each on one shared H100.", "r²SCAN relaxation and single point, in our DFT code, 4 runs (154 to 155 atoms): 155 to 311 s each on 8 vCPUs (AMD EPYC, Intel Xeon).", "single points in HSE06, DD-PBE0, HISS, with the search for lower states, in our DFT code, 4 runs (154 to 155 atoms): 38 to 62 s each on one H100.", "HSE06 relaxation and single point, in our DFT code, 4 runs (154 to 155 atoms): 24 to 40 s each on one H100.", "r²SCAN force constants by finite differences, in our DFT code, 3 runs (155 atoms): 305 to 786 s each on 8 vCPUs (AMD EPYC, Intel Xeon).", "the molecule H₂ in each method, in our DFT code (2 atoms): 158 s on 8 vCPUs (AMD EPYC).", "single points in r²SCAN, HSE06, DD-PBE0, HISS, with the search for lower states, in our DFT code (154 atoms): 115 s on one H100.", "single points in HSE06, with the search for lower states, in our DFT code (154 atoms): 33 s on one H100."]}